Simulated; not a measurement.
{"material": "amorphous Si₅₈Al₁₅B₁₄Sr₁₃ oxynitride with 50% N", "nominal_atomic_percent": {"Al": 6.3, "B": 5.88, "N": 28.99, "O": 28.99, "Si": 24.37, "Sr": 5.46}, "how_its_cells_were_made": "The learned potential PET-MAD-S 1.6 cooled 6 melts of about 100 atoms (starting temperature 3900 to 4300 K) at 110 to 120 K/ps, with its pressure corrected to DFT's, to 45% of their starting temperature, and then to 300 K in a few ps. VASP, in r²SCAN+rVV10 without spin, then relaxed each glass's atoms and volume at 0 K. Springs kept the hot anions from pairing. So fast a quench leaves more disorder than a real glass has, and the composition may really crystallise or unmix.", "caution": "Some of these results are doubtful; see the notes after them.", "cell": "Number 6 of 6. One cell's values scatter about the glass's.", "atoms_in_the_cell": {"Al": 6, "B": 6, "N": 30, "O": 29, "Si": 25, "Sr": 6}, "structure": {"method": "A learned potential's quench, last relaxed in r²SCAN+rVV10 by our DFT code.", "cubic_cell_side_angstrom": 10.914, "positions_angstrom": {"Al": [[5.8, 2.48, 5.05], [9.93, 1.73, 4.09], [10.76, 10.48, 9.95], [8.69, 6.55, 4.62], [2.01, 8.17, 1.67], [8.68, 9.72, 3.69]], "B": [[0.96, 5.78, 3.48], [10.74, 7.76, 3.26], [7.95, 0.68, 5.48], [7.26, 4.78, 3.42], [6.46, 7.85, 4.13], [3.33, 1.94, 3.06]], "N": [[6.84, 6.86, 5.12], [9.56, 8.08, 3.78], [2.63, 7.36, 0.1], [6.96, 9.21, 4.28], [4.2, 5.43, 4.82], [4.7, 9.25, 9.76], [8.6, 10.78, 2.18], [5.71, 7.47, 0.39], [2.93, 9.84, 7.01], [7.45, 8.3, 9.13], [1.45, 5.75, 4.92], [7.82, 2.36, 8.89], [6.55, 4.12, 4.53], [6.74, 0.94, 4.76], [9.68, 5.89, 5.97], [3.67, 9.09, 1.6], [6.1, 0.53, 9.0], [9.26, 10.65, 8.9], [0.97, 7.14, 2.86], [1.62, 1.46, 6.67], [9.27, 2.5, 2.51], [5.42, 2.38, 6.91], [3.52, 1.12, 8.68], [5.33, 3.03, 9.81], [0.5, 4.65, 2.72], [4.21, 5.82, 9.48], [8.0, 0.96, 6.85], [2.78, 3.03, 2.46], [0.2, 0.85, 3.04], [5.68, 0.07, 2.41]], "O": [[10.32, 2.16, 8.14], [7.0, 1.59, 0.63], [8.52, 5.25, 3.45], [10.36, 8.68, 9.89], [6.54, 5.17, 2.19], [9.09, 0.21, 4.82], [4.26, 5.63, 1.37], [6.95, 9.91, 0.32], [3.48, 3.86, 7.8], [3.07, 6.38, 7.05], [5.64, 7.51, 3.06], [10.45, 0.68, 0.32], [5.59, 5.49, 7.12], [4.32, 2.04, 4.02], [2.2, 4.63, 0.3], [9.19, 4.66, 0.63], [2.99, 0.56, 2.59], [0.45, 6.43, 7.62], [9.37, 8.24, 7.45], [0.33, 3.11, 0.85], [0.76, 4.03, 6.97], [4.52, 10.17, 4.81], [3.2, 8.0, 5.0], [9.04, 5.79, 8.67], [1.06, 9.61, 1.86], [1.87, 10.09, 4.41], [1.32, 10.6, 8.99], [10.29, 2.62, 5.49], [4.27, 0.55, 0.27]], "Si": [[9.67, 6.65, 7.5], [2.26, 0.34, 7.75], [6.67, 1.59, 7.68], [9.9, 0.98, 1.79], [7.13, 0.13, 1.44], [9.97, 3.88, 1.79], [4.54, 0.09, 9.6], [9.02, 8.97, 8.92], [5.92, 10.56, 4.06], [4.11, 8.28, 0.17], [6.39, 8.74, 10.31], [1.58, 3.81, 1.63], [4.4, 2.6, 8.38], [0.37, 5.45, 6.23], [6.61, 1.9, 9.98], [1.42, 10.69, 2.99], [8.98, 1.22, 8.26], [4.19, 10.66, 1.68], [3.32, 5.79, 10.88], [3.08, 9.59, 5.38], [0.3, 2.42, 6.79], [4.1, 5.39, 7.91], [5.78, 5.45, 5.38], [5.6, 6.49, 1.81], [3.03, 6.45, 5.37]], "Sr": [[2.69, 3.37, 5.3], [6.12, 8.8, 7.01], [6.97, 5.39, 9.66], [10.66, 4.25, 9.64], [1.85, 8.17, 8.59], [5.15, 3.22, 1.48]]}}, "density": {"method": "The volume that VASP's r²SCAN+rVV10 gave after the learned potential's quench.", "known_error": "It was 4% from the measured density (root mean square) in 45 oxide glasses and dense films.", "g_per_cm3": 2.99}, "thermal_conductivity": {"method": "Calculated by the harmonic theory of Allen and Feldman, in r²SCAN+rVV10 without spin, by our plane-wave PAW DFT code. That relaxed the cell's atoms again at its volume, to 0.003 eV/Å, and found its force constants by perturbation theory, at 500 eV and Γ. They were interpolated to 4×4×4 wavevectors, with the long-ranged forces of the Born charges. A mode's diffusivity sums its couplings to the others by the heat flux, and we gave that sum's delta function a Gaussian's standard deviation of 1.6 meV, which is four spacings of the lower half of the modes. The modes have Bose–Einstein statistics, and the structure is frozen at every temperature. Anharmonicity, the long free paths of sound waves, any electrons' heat and a film's interfaces are left out.", "known_error": "It usually reads low, and it failed its check on films. For about 55 bulk oxide glasses at room temperature, it gave a median 0.8 of the measured value, and 0.65 to 1.1 for eight in ten. About a quarter of those were measured as diffusivities, which we multiplied by our own heat capacities. For 19 oxide and nitride films the median was 0.8 too, but that range was 0.5 to 1.6, and it predicted the changes between one laboratory's films no better than assuming none. In–Zn and In–Ga–Zn oxides read 0.45 to 0.75, and no oxide of Hf or Zr could be checked. Other temperatures are nearly unchecked, and the cold values can be much lower still, as Si₃N₄'s was at 100 K.", "at_300_k_w_per_m_k": 0.933, "along_x_y_and_z_at_300_k_w_per_m_k": [0.924, 0.951, 0.923], "by_temperature_w_per_m_k": {"100 K": 0.404, "150 K": 0.603, "200 K": 0.747, "250 K": 0.853, "300 K": 0.933, "400 K": 1.04, "500 K": 1.1, "600 K": 1.15}}, "dielectric_response": {"method": "Perturbation theory in r²SCAN+rVV10 by our DFT code, on a shifted 2×2×2 mesh, with the ions' part from the harmonic modes at Γ. One soft mode can dominate that part in a cell.", "known_error": "These weren't themselves checked against measurements. In 356 oxide cells both constants were a median 2% above those of a method in VASP, whose static constant erred by about 25% against measured oxides. That one was 1.6 to 1.8 times too high for five of nine films with much La or Zr, and only 0.4 to 0.6 of the four highest measured constants, those of Nb₂O₅, SrTa₂O₆, LaLuO₃ and a bismuth borate.", "electronic_dielectric_constant": 3.17, "static_dielectric_constant": 10.2, "mean_born_charges_e": {"Al": 2.73, "B": 2.11, "N": -2.21, "O": -1.91, "Si": 3.11, "Sr": 2.5}}, "notes_on_the_results": {"caution": ["In this cell, as last relaxed in r²SCAN+rVV10 by our DFT code, boron has only two neighbours within 2 Å at 1 of 6 sites. The learned potential's fast quench often leaves such atoms, which a real glass needn't have. In r²SCAN+rVV10, cells with them typically have a harmonic mode at 1,800 to 2,100 cm⁻¹, which cells without them lack."]}, "run_times": ["r²SCAN+rVV10 relaxation, perturbation theory with a field and Allen–Feldman sums in our DFT code (102 atoms): 412 s on 16 vCPUs (AMD EPYC)."]}